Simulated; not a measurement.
{"film": "amorphous In–Zn oxide (In:Zn = 1:1)", "defect": "an oxygen vacancy", "method": "Plane-wave PAW DFT in VASP 6.6.1, with the potentials In_d, Ga_d_GW, Zn, O and H, at 450 eV, in a periodic amorphous cell of about 72 metal atoms, made self-consistent at the one k-point (¼, ¼, ¼). Each run begins with a rough one in PBEsol, which in a charged cell gives a BRMIX warning, as it starts from neutral atoms. Every run is a single point at a structure that r²SCAN relaxed in our DFT code, in a cell that a learned potential had quenched. A defect's structure is a minimum from a search about one site. It needn't be the lowest there, nor its charge the stable one. The cell has one defect for about 100 O, and a uniform background cancels any charge. Its O are matched to the perfect film's by the least movement, which also names any vacant site, and a distance from the defect is from the nearest of that site and its H. The O K edge is the absorption of X-rays by one O's 1s electron, in the dipole approximation, as the mean of three polarisations. The cell is made self-consistent, without spin, with a whole 1s electron or half of one taken from that O and from the cell, in the meta-GGA r²SCAN or LAK. With that density held, the empty levels are found at four special k-points. A line's energy is its level, plus the cost in total energy of the whole hole in the same functional, plus one constant for each method, which puts crystalline ZnO's highest peak at 537.6 eV, the median of seven published spectra, which span 1.1 eV. Lines are Gaussians, 1 eV wide at half height, and there are no vibrations or excitations of a second electron. Everything is for 528 to 548 eV. The edge is where the cross-section first reaches 0.25 Mb, the mean energy is weighted by it, and a peak is a maximum that stands out by 3% of the highest. An initial-state shift is the depth of r²SCAN's 1s level with no hole, less the mean in the perfect cell. For that, the levels of the half of the atoms that lie furthest from the defect are aligned with the perfect cell's. The O is the hydroxyl's, or at a vacancy the one within 4 Å whose level the vacancy changes most, up or down. It's compared with the O at the same site of the perfect film. A film's spectrum would be the mean over all its O. In, Ga and Zn count as bonded to O within 2.65, 2.35 and 2.5 Å, and to H within 2.45, 2.2 and 2.25, and H to O within 1.3.", "film's_making": "The film is modelled by 7 cubic, periodic and stoichiometric cells of 162 atoms, with no surface and no hydrogen of their own. A learned potential cooled each from a melt, at 10 K/ps from 1,900 to 700 K, at no pressure. 5 more of this film's cells were dropped for beginning to crystallise. r²SCAN relaxed the cells to zero pressure, though a cube keeps a shear stress of about 1 GPa, and aged them: it put a vacancy (neutral, and +2) or a proton at each O, or a hydride beside each metal atom, relaxed, undid that and relaxed again, and kept any form that was over 0.04 eV lower with no O–O or metal–metal bond. A wider search can still find lower ones. A sputtered or ALD film isn't made so, and its structure may differ.", "known_errors": "At three sites in r²SCAN with a whole hole, a 3×3×3 mesh in place of the four k-points changed the cross-section by 1% on average, and moved the edge and peaks by at most 0.1 eV, though a faint peak can come or go. No larger cell was tried, and no second code has repeated a spectrum.", "lab_check": "Six measured peaks of crystalline β-Ga₂O₃, In₂O₃ and Mg(OH)₂ were compared with our nearest ones. On the scale that we had fixed beforehand, from the highest peaks of ZnO and MgO, r²SCAN's with a whole hole were 1.0 eV off on average, or 30% of the peaks' spacing, which misses our bar of 15%. That matched different peaks of MgO, so after seeing the spectra we set the scale here on ZnO alone. On it the miss is 0.5 eV (15%) with a whole hole in either functional, which is no fresh test. Half a hole does as well on the oxides, but gives no separate first peak in the hydroxide. The heights weren't checked, and we found no measured spectrum of a film like these or of a defect.", "series": "O K edges: oxygen vacancies in amorphous In–Zn oxide (In:Zn = 1:1)", "cell": {"name": "cell 6, site 148", "atoms_with_no_defect": "In36 Zn36 O90", "side_Å": 12.78, "film's_density_g/cm³": 6.32}, "charge": "0", "metals_about_the_vacant_site_in_the_perfect_film": "In2Zn2", "atoms_within_4_Å_of_the_defect_or_described_below,_by_their_numbers_in_this_cell,_xyz_in_Å": "the vacant site: 0.00 0.00 0.00; Zn 40: -1.34 0.73 -0.74; In 5: 1.30 1.27 -0.31; In 32: 0.31 -1.68 -1.15; Zn 43: 0.02 -0.79 2.15; O 105: -0.16 -2.28 0.93; O 98: 1.33 0.93 2.12; O 107: -2.90 -0.18 0.19; Zn 39: -2.14 -2.01 0.56; O 80: 2.46 -1.34 -1.07; O 85: -1.68 2.53 0.35; O 130: -1.84 -2.11 -1.42; O 114: -1.52 0.31 2.82; O 156: -1.57 1.37 -2.53; O 78: 0.51 -1.00 -3.13; O 73: 1.57 2.20 -2.28; O 153: 1.28 3.29 0.33; In 3: -2.99 1.37 1.59; Zn 69: -0.23 1.64 3.31; O 133: 3.47 1.35 -0.50; In 9: 0.40 1.09 -3.63", "about_this_form": ["In r²SCAN this form's highest filled level lies 0.3 to 0.7 eV under the conduction edge. "], "O": "atom 105", "is": "the most changed O within 4 Å", "neighbours_(and_how_many_O_each_metal_has)": "Zn at 1.93 Å (4 O), Zn at 2.04 Å (4 O), In at 2.21 Å (5 O), In at 2.47 Å (6 O)", "from_the_defect_Å": 2.46, "in_the_perfect_film": "Zn at 2.00 Å (4 O), Zn at 2.06 Å (4 O), In at 2.24 Å (6 O), In at 2.29 Å (6 O)", "moved_from_there_Å": 0.28, "initial-state_shift_in_r²SCAN_eV": 0.38, "of_which_the_change_from_the_perfect_film_eV": 0.39, "absorption_in_the_perfect_film": {"cross-section_in_Mb_at_every_0.5_eV_from_528_eV": {"r²SCAN, whole hole": "0.00 0.00 0.00 0.00 0.01 0.02 0.07 0.18 0.36 0.67 1.01 1.28 1.35 1.06 0.79 0.60 0.49 0.46 0.51 0.60 0.68 0.70 0.67 0.60 0.54 0.47 0.42 0.39 0.40 0.45 0.41 0.31 0.26 0.27 0.30 0.32 0.35 0.35 0.35 0.36 0.37", "r²SCAN, half a hole": "0.00 0.00 0.00 0.01 0.03 0.07 0.13 0.23 0.39 0.61 0.91 1.27 1.39 1.29 1.06 0.78 0.63 0.60 0.66 0.77 0.83 0.86 0.81 0.75 0.68 0.61 0.52 0.50 0.55 0.55 0.45 0.35 0.34 0.34 0.36 0.39 0.39 0.39 0.40 0.41 0.40", "LAK, whole hole": "0.00 0.00 0.00 0.00 0.01 0.03 0.08 0.19 0.39 0.70 1.04 1.30 1.30 1.00 0.74 0.57 0.47 0.44 0.49 0.58 0.65 0.65 0.64 0.58 0.51 0.45 0.41 0.38 0.39 0.43 0.41 0.31 0.26 0.27 0.30 0.32 0.35 0.35 0.35 0.35 0.35"}, "peaks_in_eV_(and_Mb)": {"r²SCAN, whole hole": "533.8 (1.37), 538.3 (0.70), 542.6 (0.45)", "r²SCAN, half a hole": "533.9 (1.39), 538.5 (0.86), 542.3 (0.57)", "LAK, whole hole": "533.7 (1.34), 538.1 (0.66), 542.6 (0.44)"}, "edge_eV": {"r²SCAN, whole hole": 531.73, "r²SCAN, half a hole": 531.57, "LAK, whole hole": 531.67}, "mean_energy_eV": {"r²SCAN, whole hole": 538.14, "r²SCAN, half a hole": 538.26, "LAK, whole hole": 538.1}}, "absorption_with_the_defect": {"cross-section_in_Mb_at_every_0.5_eV_from_528_eV": {"r²SCAN, whole hole": "0.00 0.00 0.00 0.00 0.01 0.03 0.08 0.21 0.51 0.90 1.07 1.02 1.02 0.94 0.83 0.84 0.72 0.56 0.53 0.57 0.59 0.59 0.59 0.53 0.43 0.38 0.37 0.34 0.32 0.33 0.34 0.33 0.30 0.28 0.29 0.29 0.32 0.34 0.36 0.39 0.43", "r²SCAN, half a hole": "0.00 0.00 0.00 0.01 0.04 0.07 0.14 0.30 0.60 0.90 1.05 1.11 1.09 1.00 1.05 1.06 0.88 0.75 0.73 0.76 0.76 0.78 0.74 0.61 0.54 0.51 0.46 0.42 0.41 0.41 0.39 0.36 0.34 0.34 0.32 0.34 0.36 0.38 0.40 0.43 0.45", "LAK, whole hole": "0.00 0.00 0.00 0.00 0.01 0.04 0.09 0.23 0.54 0.92 1.09 1.03 1.01 0.90 0.81 0.79 0.66 0.52 0.50 0.55 0.57 0.55 0.55 0.50 0.42 0.37 0.36 0.34 0.32 0.32 0.33 0.32 0.29 0.28 0.29 0.29 0.31 0.33 0.37 0.39 0.42"}, "peaks_in_eV_(and_Mb)": {"r²SCAN, whole hole": "533.0 (1.07), 538.0 (0.59)", "r²SCAN, half a hole": "533.7 (1.12), 535.3 (1.08), 538.6 (0.78)", "LAK, whole hole": "533.0 (1.09), 537.9 (0.57)"}, "edge_eV": {"r²SCAN, whole hole": 531.59, "r²SCAN, half a hole": 531.38, "LAK, whole hole": 531.54}, "mean_energy_eV": {"r²SCAN, whole hole": 537.97, "r²SCAN, half a hole": 537.98, "LAK, whole hole": 537.93}}, "change_from_the_perfect_film_eV": {"edge": {"r²SCAN, whole hole": -0.14, "r²SCAN, half a hole": -0.19, "LAK, whole hole": -0.14}, "mean energy": {"r²SCAN, whole hole": -0.16, "r²SCAN, half a hole": -0.28, "LAK, whole hole": -0.17}}, "run_times": ["r²SCAN ground state, with core levels and field gradients, in VASP, 2 runs (161 to 162 atoms): 498 to 517 s each on 16 vCPUs (AMD EPYC, Intel Xeon).", "r²SCAN single point with a core hole, and its absorption at that density, in VASP, 2 runs (161 to 162 atoms): 1,989 to 2,035 s each on 16 vCPUs (AMD EPYC, Intel Xeon).", "r²SCAN single point with half a core hole, and its absorption at that density, in VASP, 2 runs (161 to 162 atoms): 1,638 to 1,721 s each on 16 vCPUs (AMD EPYC, Intel Xeon).", "LAK single point with a core hole, and its absorption at that density, in VASP, 2 runs (161 to 162 atoms): 1,909 to 2,062 s each on 16 vCPUs (Intel Xeon).", "LAK ground state, with core levels and field gradients, in VASP, 2 runs (161 to 162 atoms): 753 to 810 s each on 16 vCPUs (AMD EPYC, Intel Xeon)."]}